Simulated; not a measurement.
{"fragment": "C", "formula": "C", "covered_by": "O*, 6 in the cell, or 5.5 a nm²", "face": "Ir(211)", "about": "Part of a network of reactions for the thermal atomic layer deposition of Ir on itself. The slab was cut from the crystal at rev-vdW-DF2's lattice (a = 3.859 Å), and is 8.5 Å thick, with its lowest 50% of atoms held. It has (111) terraces three atoms wide, between (100) steps. In rev-vdW-DF2's tests of this slab with Cl, CO and an adatom, a finer k-mesh than the energies' moved an energy of adsorption by up to 0.008 eV (0.4%), a wider cell (where the site was the same) by 0.009 eV (0.5%), and more held layers by 0.02 eV (1.2%), where the percentages are of those energies' mean size.", "method": "Plane-wave PAW DFT in our DFT code. rev-vdW-DF2 made the structures and vibrations, from starts that learned potentials proposed, and r²SCAN+rVV10, optB88-vdW and RPBE are single points on those structures. optB88-vdW is close kin to rev-vdW-DF2, so their agreement shows little. RPBE has no dispersion, so it binds large fragments too weakly, to the slab and to each other. A star marks what is adsorbed. Energies are electronic, with no zero-point energy unless they say so. PET-MAD ran with D3 dispersion. The slab is Ir72, with its lowest 36 atoms held, in a cell of 1.09 nm² by 22.5 Å, with a dipole correction. Its k-mesh is 2×2 shifted for structures and 3×3 shifted for energies, which are extrapolated from a Gaussian smearing of 0.2 eV. Each energy had a search for lower electronic states. rev-vdW-DF2's also tested for a magnet, and the other methods have spin only where it found one. In a bond or a structure the slab's atoms are marked (s) and the layer's (l), and z is from the slab's highest atom under the layer alone. Atoms count as bonded within 1.22 times the sum of their covalent radii plus 0.1 Å, and hollows of different stacking aren't told apart. Wavenumbers are with the slab held still, so by the reduced mass the stretch of a bond to one of its atoms is too low, by up to about half where that atom is much the lighter. The layer is held still too, so the stretch of a heavy atom's bond to one of its light atoms can be several times too low. The layer's copies are spectators, and whatever the equation names is added to them. Every structure has that same count, which stay whole on the slab but are arranged anew, and its energy is taken against the layer alone, as its own search arranged it, which needn't be the lowest way. What is added can squeeze the spectators into the rest of a small cell, which can cost more than on a wide face at this coverage. Only a metal atom that is added, bare or in a complex, may bond to spectators, and not if one of its ligands is their like. Any other bond to one counts as another species, and so as another step. Whether such a layer would form, or last at a process's temperature, isn't tested here.", "the_layer_alone_in_rev-vdW-DF2": {"copies_by_their_bonds": {"O to 2 Ir": 4, "O to 3 Ir": 2}}, "known_errors": ["Against 9 binding energies of H, O and small molecules on Ru, Rh and Ir, derived from measurements, the mean absolute error was 0.33 eV (29% of the mean size) in rev-vdW-DF2, 0.49 (43%) in r²SCAN+rVV10, 0.33 (29%) in optB88-vdW and 0.29 (25%) in RPBE. In rev-vdW-DF2, all of them were too strong. RPBE's error is mostly that of NH₃ and two alkanes, which it binds too weakly or not at all. In rev-vdW-DF2, 7 differences between them of over 0.2 eV (0.61 on average) were 25% off, and 100% had the right sign. So rev-vdW-DF2 missed our pass mark (0.2 eV and 25%, with differences under 50% off and 85% right in sign). Trends between faces are barely tested. No measured case had a halogen, a precursor or a large ligand, or was on Mo or a compound.", "That check is of clean faces. Among spectators only two values were checked, water's binding among O on Ru and CO's barrier to burning among O on Rh (with 0.44 of a layer, against the measured 0.5), and the mean absolute error was 0.18 eV (20% of the mean size) in rev-vdW-DF2, 0.33 (37%) in r²SCAN+rVV10, 0.18 (21%) in optB88-vdW and 0.27 (30%) in RPBE. These are too few for a pass.", "A lower arrangement may exist. A fragment that is no step's reactant has seldom had such a start.", "Of 161 random states and tops on covered faces, a search twice as long from another seed found one lower by over 0.1 eV for 29 (18%), by 1.12 eV at most, and only a higher one for 25. It found one for 1 of the 2 that had none.", "In 14 random cases with no spin in the narrower cells, VASP's r²SCAN+rVV10 gave the saddles' heights over their two ends within 0.008 eV of this program's on average (1.0% of their mean size), and 0.04 eV at worst."], "search": "The learned potential PET-MAD relaxed 68 starts, and then 48 changes to the lowest. Some were set aside, as a spectator rose out of contact with the slab (8 starts). Another learned potential relaxed the lowest again. DFT relaxed 5 of the proposed structures.", "reaction": "CH4(g) → C* + 2 H2(g)", "its_energy_eV": {"covered": {"rev-vdW-DF2": 1.46, "r²SCAN+rVV10": 1.44, "optB88-vdW": 1.58, "RPBE": 1.79, "range": "0.35 eV, 22% of their mean size (0.14 eV without RPBE)", "signs": "agree"}, "clean": {"rev-vdW-DF2": 1.27, "r²SCAN+rVV10": 1.29, "optB88-vdW": 1.32, "RPBE": 1.58}}, "rise_from_the_clean_face_eV": {"rev-vdW-DF2": 0.19, "r²SCAN+rVV10": 0.16, "optB88-vdW": 0.26, "RPBE": 0.21, "range": "0.10 eV, 49% of their mean size (0.10 eV without RPBE)", "signs": "agree"}, "in_rev-vdW-DF2": {"bonded": "C to 4 Ir", "bonded_on_the_clean_face": "C to 3 Ir", "bonds_to_the_slab_Å": {"C1–Ir(s)": [1.97, 1.97, 2.03, 2.04]}, "bader_charge_e": -0.54, "work_function_eV": {"the_layer_alone": 6.39, "with_it": 6.43}, "wavenumbers_cm-1": "309 591 612", "to_the_nearest_spectators_Å": ["C1–O(l) 3.37", "C1–O(l) 3.46", "C1–O(l) 3.80"], "structure_Å": "C1 0.00 0.00 -0.31; Ir(s) -0.51 1.58 -1.50; Ir(s) 1.64 -0.19 -1.49; Ir(s) -1.92 -0.19 0.05; Ir(s) 0.18 -1.92 0.07; O(l) -2.78 1.00 1.31; O(l) 1.62 -2.63 1.26; O(l) -1.00 -3.53 0.67"}, "run_times": ["a search for a fragment's layers with the learned potential PET-MAD (94 atoms): 4,144 s on 16 vCPUs (AMD EPYC).", "anneals by molecular dynamics, and relaxations with a learned potential, and not DFT (78 atoms): 86 s on one shared H100.", "relaxations with a learned potential, and not DFT, 2 runs (78 to 79 atoms): 1 s each on one shared H100.", "rev-vdW-DF2 relaxation of a slab in our DFT code, 9 runs (78 to 79 atoms): 64 to 320 s each on 16 vCPUs (AMD EPYC, Intel Xeon).", "rev-vdW-DF2 single point on a slab in our DFT code, with a search for lower electronic states, 4 runs (78 to 79 atoms): 50 to 429 s each on 16 vCPUs (AMD EPYC, Intel Xeon).", "a search for a fragment's poses with the learned potential PET-MAD (73 atoms): 46 s on 16 vCPUs (AMD EPYC).", "a search for a fragment's poses among spectators with the learned potential PET-MAD (79 atoms): 231 s on 16 vCPUs (AMD EPYC).", "r²SCAN+rVV10 single point on a slab in our DFT code, with a search for lower electronic states, 2 runs (78 to 79 atoms): 473 to 582 s each on 16 vCPUs (Intel Xeon).", "optB88-vdW single point on a slab in our DFT code, with a search for lower electronic states, 2 runs (78 to 79 atoms): 55 to 63 s each on 16 vCPUs (AMD EPYC, Intel Xeon).", "RPBE single point on a slab in our DFT code, with a search for lower electronic states, 2 runs (78 to 79 atoms): 46 to 70 s each on 16 vCPUs (AMD EPYC, Intel Xeon).", "rev-vdW-DF2 force constants of an adsorbate by finite differences in our DFT code (79 atoms): 170 s on 16 vCPUs (Intel Xeon)."]}